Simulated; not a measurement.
{"material": "amorphous Nb₀.₉Hf₀.₁O₂.₁N₀.₂₃ on Si", "family": "amorphous insulators on silicon, germanium and other cubic channels", "design": {"channel": "Si", "host": "Nb", "guest": "Hf", "share": 0.1, "nitrogen": 0.1}, "what": "one periodic stack of amorphous Nb₀.₉Hf₀.₁O₂.₁N₀.₂₃ and Si(001), with two interfaces", "formula": "Hf3Nb29N9O81Si88", "method": "A stack is periodic, with two abrupt interfaces on Si(001), and has no native oxide, interlayer, hydrogen or fixed charge. The insulator has just enough extra anions to take the electrons of the faces' cut bonds. The insulator was melted and quenched between the faces by the learned potential PET-MAD, with every mass set to 25 u, under restraints that keep the channel whole, its back bonds free of anions, the anions apart and the film unpolarised. Then r²SCAN relaxed it for up to about eight steps at one k-point, with the channel's inner planes held, and lined up the two sides by the potentials at their atoms. The insulator's edges are medians over 6 cells of the glass alone, which PET-MAD quenched and r²SCAN relaxed. They are from PBE0 with 1/ε∞ of exact exchange, in one snapshot of PET-MAD's zero-point and 300 K vibrations. The channel's edges are HSE06's at r²SCAN's lattice, with the valence edge raised as spin–orbit coupling raises r²SCAN's. The code is our DFT code, but for the channel's lattice and spin–orbit shift and the glass's ε∞, which are VASP's.", "check_against_measurements": {"summary": "This method failed its check, against internal photoemission from one group on 12 channels and photoemission from seven groups on silicon. Between channels, a change in the insulator's conduction edge over the channel's valence edge was 0.68 eV off (root mean square), where 0.5 was allowed and predicting no change gives 0.70. A change of insulator was 0.69 eV off for electrons, against 0.64, and 0.87 for holes, against 0.92. Without silica, both were about twice as far off as predicting no change. Against internal photoemission, the conduction edges of insulators other than silica lay 0.5 eV too low on silicon, on average, and 0.5 eV too high on germanium. Barriers for holes were 0.7 eV too high on average, and Al₂O₃'s and HfO₂'s on silicon 0.9 to 2.3 eV too high. Nine of the alloy channels weren't compared, SiGe among them. The channel's gap, which the barrier for electrons subtracts, is unchecked, as are the density, the permittivity and the bonds.", "properties": {}}, "caveats": ["The potential feels no long-range field, and it sets where the ions near the interface end up, and so the interface's dipole. Melting eight pairs again in r²SCAN moved their mean barriers by up to 0.7 eV, and the standard errors leave that out.", "A stack has a gap if r²SCAN gives it over 0.3 eV at its one k-point. The others are averaged in, and the mean is unsound if they are the majority.", "By our own rule, a cell is partly crystallised if its cations' strongest Bragg peak is over half a perfect crystal's. Glassy ones have 0.15 to 0.4 of it, and some lie between.", "The hybrid's gaps of these glasses can miss those of real films by about 2 eV either way. Silica's is 9.9 eV against a measured 8.9 (Afanas'ev and Stesmans, 2000)."], "this_stack": {"electron_barrier_ev": null, "hole_barrier_ev": null, "r2scan_gap_at_one_k_point_ev": 0.044}, "mean_of_all_stacks": {"electron_barrier_ev": null, "hole_barrier_ev": null, "percent_with_a_gap": 10.0}, "partly_crystallised": false, "strongest_bragg_peak_of_the_cations": 0.216, "mean_atom_of_the_channel_faces": {"bonds_to_insulator_anions": 2.125, "bonds_to_insulator_cations": 0.0, "bonds_along_the_face": 0.0, "share_with_under_four_bonds": 0.0}, "largest_force_left_ev_angstrom": 0.129, "quench_ps": 13.8, "structure_from_learned_potential": {"lattice_angstrom": [[10.88, 0.0, 0.0], [0.0, 10.88, 0.0], [0.0, 0.0, 31.606]], "sites_fractional": [["Si", 0.0183, 0.0134, 0.4337], ["Si", 0.2209, 0.2295, 0.4286], ["Si", 0.0079, 0.509, 0.4307], ["Si", 0.2128, 0.7194, 0.431], ["Si", 0.5156, 0.0148, 0.4241], ["Si", 0.7189, 0.221, 0.4325], ["Si", 0.5065, 0.5109, 0.4305], ["Si", 0.7021, 0.7331, 0.4331], ["Si", 0.1172, 0.3735, 0.3861], ["Si", 0.3669, 0.1243, 0.3868], ["Si", 0.1175, 0.8701, 0.3886], ["Si", 0.3641, 0.6203, 0.3884], ["Si", 0.6183, 0.368, 0.3892], ["Si", 0.8694, 0.118, 0.3907], ["Si", 0.6197, 0.8713, 0.383], ["Si", 0.8642, 0.6282, 0.3927], ["Si", 0.9925, 0.2444, 0.3451], ["Si", 0.2456, 0.9939, 0.3449], ["Si", 0.9912, 0.747, 0.346], ["Si", 0.2466, 0.4954, 0.344], ["Si", 0.4952, 0.2483, 0.3444], ["Si", 0.7512, 0.9976, 0.344], ["Si", 0.4908, 0.744, 0.3438], ["Si", 0.7468, 0.498, 0.3468], ["Si", 0.125, 0.125, 0.3012], ["Si", 0.375, 0.375, 0.3012], ["Si", 0.125, 0.625, 0.3012], ["Si", 0.375, 0.875, 0.3012], ["Si", 0.625, 0.125, 0.3012], ["Si", 0.875, 0.375, 0.3012], ["Si", 0.625, 0.625, 0.3012], ["Si", 0.875, 0.875, 0.3012], ["Si", 0.0, 0.0, 0.2582], ["Si", 0.25, 0.25, 0.2582], ["Si", 0.0, 0.5, 0.2582], ["Si", 0.25, 0.75, 0.2582], ["Si", 0.5, 0.0, 0.2582], ["Si", 0.75, 0.25, 0.2582], ["Si", 0.5, 0.5, 0.2582], ["Si", 0.75, 0.75, 0.2582], ["Si", 0.125, 0.375, 0.2151], ["Si", 0.375, 0.125, 0.2151], ["Si", 0.125, 0.875, 0.2151], ["Si", 0.375, 0.625, 0.2151], ["Si", 0.625, 0.375, 0.2151], ["Si", 0.875, 0.125, 0.2151], ["Si", 0.625, 0.875, 0.2151], ["Si", 0.875, 0.625, 0.2151], ["Si", 0.0, 0.25, 0.1721], ["Si", 0.25, 0.0, 0.1721], ["Si", 0.0, 0.75, 0.1721], ["Si", 0.25, 0.5, 0.1721], ["Si", 0.5, 0.25, 0.1721], ["Si", 0.75, 0.0, 0.1721], ["Si", 0.5, 0.75, 0.1721], ["Si", 0.75, 0.5, 0.1721], ["Si", 0.125, 0.125, 0.1291], ["Si", 0.375, 0.375, 0.1291], ["Si", 0.125, 0.625, 0.1291], ["Si", 0.375, 0.875, 0.1291], ["Si", 0.625, 0.125, 0.1291], ["Si", 0.875, 0.375, 0.1291], ["Si", 0.625, 0.625, 0.1291], ["Si", 0.875, 0.875, 0.1291], ["Si", 0.0022, 0.0017, 0.0865], ["Si", 0.2515, 0.2496, 0.0853], ["Si", 0.0028, 0.4983, 0.0855], ["Si", 0.2473, 0.7549, 0.0835], ["Si", 0.4991, 0.9997, 0.0835], ["Si", 0.7497, 0.2503, 0.0858], ["Si", 0.4945, 0.5043, 0.0882], ["Si", 0.7505, 0.7474, 0.0878], ["Si", 0.1263, 0.3731, 0.0421], ["Si", 0.3746, 0.128, 0.0394], ["Si", 0.1239, 0.8854, 0.0395], ["Si", 0.3749, 0.6249, 0.0427], ["Si", 0.621, 0.3831, 0.0473], ["Si", 0.8879, 0.1344, 0.0441], ["Si", 0.6266, 0.8651, 0.0434], ["Si", 0.8742, 0.6245, 0.045], ["Si", 0.0202, 0.2472, 0.9873], ["Si", 0.2247, 0.0353, 0.9942], ["Si", 0.9733, 0.7727, 0.0009], ["Si", 0.2684, 0.4852, 0.9985], ["Si", 0.4805, 0.2852, 0.001], ["Si", 0.7774, 0.9792, 0.0083], ["Si", 0.5283, 0.7137, 0.9994], ["Si", 0.7392, 0.5089, 0.9999], ["N", 0.2614, 0.7733, 0.4779], ["Nb", 0.5374, 0.8538, 0.5114], ["O", 0.0054, 0.7832, 0.7392], ["O", 0.8653, 0.9135, 0.8567], ["O", 0.7792, 0.6233, 0.8351], ["O", 0.2281, 0.0623, 0.7623], ["O", 0.1798, 0.4846, 0.7324], ["O", 0.2671, 0.2798, 0.4749], ["O", 0.6242, 0.5297, 0.7652], ["O", 0.7664, 0.272, 0.477], ["O", 0.4897, 0.6941, 0.8214], ["O", 0.1248, 0.0565, 0.8545], ["O", 0.2304, 0.819, 0.7835], ["Nb", 0.0255, 0.5388, 0.9339], ["O", 0.733, 0.093, 0.7999], ["Nb", 0.847, 0.9741, 0.65], ["O", 0.5958, 0.9041, 0.8279], ["O", 0.4678, 0.9341, 0.4652], ["Nb", 0.9666, 0.0431, 0.8352], ["O", 0.2603, 0.6602, 0.6642], ["O", 0.3739, 0.3823, 0.9851], ["O", 0.3923, 0.8651, 0.5482], ["O", 0.9036, 0.1942, 0.8484], ["O", 0.4711, 0.7697, 0.9567], ["Nb", 0.4002, 0.8938, 0.9193], ["Nb", 0.3938, 0.838, 0.8081], ["Nb", 0.4342, 0.5248, 0.5343], ["O", 0.3546, 0.2097, 0.8801], ["O", 0.0252, 0.3826, 0.9596], ["O", 0.5477, 0.256, 0.9546], ["O", 0.3502, 0.9668, 0.8445], ["Nb", 0.2794, 0.1401, 0.8357], ["Nb", 0.6599, 0.5249, 0.7016], ["O", 0.5836, 0.1106, 0.7347], ["Nb", 0.4609, 0.5515, 0.7844], ["O", 0.3277, 0.7476, 0.8828], ["O", 0.7388, 0.4728, 0.6479], ["O", 0.872, 0.8785, 0.9865], ["O", 0.4139, 0.1673, 0.7955], ["Nb", 0.5979, 0.2195, 0.6864], ["N", 0.2814, 0.9664, 0.9515], ["Nb", 0.8592, 0.5243, 0.7926], ["O", 0.6095, 0.9868, 0.5393], ["Nb", 0.7484, 0.2141, 0.9487], ["O", 0.8045, 0.3636, 0.797], ["O", 0.7206, 0.9377, 0.6104], ["O", 0.685, 0.8044, 0.4788], ["Nb", 0.2187, 0.2589, 0.5328], ["O", 0.6343, 0.4606, 0.8993], ["Nb", 0.7321, 0.8087, 0.8408], ["N", 0.4557, 0.9221, 0.7584], ["Nb", 0.7307, 0.2374, 0.8295], ["O", 0.4083, 0.1866, 0.6929], ["O", 0.5017, 0.5231, 0.6863], ["Nb", 0.3545, 0.2645, 0.6223], ["O", 0.6119, 0.6142, 0.4393], ["O", 0.5444, 0.3138, 0.6377], ["O", 0.4667, 0.0997, 0.6101], ["O", 0.5179, 0.9998, 0.9105], ["Hf", 0.8964, 0.3258, 0.5175], ["O", 0.5584, 0.4922, 0.5758], ["O", 0.6794, 0.3395, 0.7145], ["O", 0.6977, 0.7395, 0.8961], ["Nb", 0.8297, 0.7702, 0.7221], ["Nb", 0.3123, 0.5392, 0.6933], ["O", 0.9164, 0.1893, 0.95], ["Nb", 0.6223, 0.0761, 0.5915], ["O", 0.92, 0.1494, 0.5365], ["O", 0.9855, 0.9651, 0.4808], ["N", 0.3529, 0.3356, 0.5658], ["O", 0.7074, 0.1263, 0.6535], ["O", 0.1749, 0.9377, 0.6913], ["Nb", 0.2485, 0.7735, 0.5344], ["O", 0.1111, 0.5688, 0.8808], ["O", 0.7558, 0.9366, 0.711], ["O", 0.9544, 0.4381, 0.4711], ["O", 0.0221, 0.7019, 0.9582], ["Nb", 0.1972, 0.4432, 0.7898], ["O", 0.998, 0.0005, 0.7793], ["O", 0.4532, 0.4679, 0.4779], ["O", 0.6972, 0.218, 0.8915], ["O", 0.9031, 0.4934, 0.8876], ["O", 0.7625, 0.3661, 0.9767], ["Hf", 0.6493, 0.9588, 0.7646], ["O", 0.0959, 0.8389, 0.5489], ["O", 0.7063, 0.0604, 0.9713], ["O", 0.9643, 0.0879, 0.6826], ["O", 0.0772, 0.3452, 0.5386], ["O", 0.1128, 0.611, 0.443], ["Nb", 0.2785, 0.5863, 0.8944], ["O", 0.8485, 0.5778, 0.737], ["Nb", 0.3917, 0.0896, 0.7444], ["O", 0.5142, 0.6728, 0.5233], ["O", 0.3079, 0.4048, 0.6543], ["O", 0.5745, 0.3086, 0.8333], ["O", 0.6906, 0.6941, 0.6947], ["O", 0.6841, 0.2286, 0.5753], ["Nb", 0.6822, 0.3981, 0.5983], ["O", 0.3954, 0.46, 0.8895], ["O", 0.1168, 0.1265, 0.4399], ["O", 0.6243, 0.6029, 0.9845], ["Nb", 0.7541, 0.573, 0.9017], ["O", 0.8121, 0.4275, 0.5614], ["N", 0.1774, 0.0891, 0.5386], ["Nb", 0.102, 0.0536, 0.649], ["O", 0.188, 0.2827, 0.8135], ["O", 0.3754, 0.4061, 0.7711], ["Hf", 0.5062, 0.3177, 0.8937], ["O", 0.1319, 0.149, 0.9805], ["O", 0.8989, 0.8191, 0.6655], ["Nb", 0.1226, 0.9054, 0.7476], ["O", 0.2829, 0.5573, 0.8223], ["N", 0.2189, 0.5492, 0.9513], ["O", 0.025, 0.5012, 0.8003], ["N", 0.2032, 0.1795, 0.6267], ["N", 0.9861, 0.9966, 0.6078], ["O", 0.2862, 0.5993, 0.5491], ["N", 0.7673, 0.8057, 0.779], ["Nb", 0.0273, 0.0128, 0.5403], ["O", 0.3881, 0.6439, 0.7441], ["O", 0.6135, 0.1161, 0.442], ["O", 0.8324, 0.569, 0.9564]]}, "structure_after_r2scan": {"lattice_angstrom": [[10.88, 0.0, 0.0], [0.0, 10.88, 0.0], [0.0, 0.0, 31.606]], "sites_fractional": [["Si", 0.0225, 0.0163, 0.43], ["Si", 0.223, 0.2336, 0.4301], ["Si", 0.0158, 0.5097, 0.4313], ["Si", 0.2172, 0.722, 0.4302], ["Si", 0.5208, 0.021, 0.4222], ["Si", 0.7231, 0.2251, 0.4312], ["Si", 0.511, 0.5162, 0.4276], ["Si", 0.7056, 0.7362, 0.4324], ["Si", 0.1217, 0.3758, 0.3862], ["Si", 0.3684, 0.1293, 0.3874], ["Si", 0.122, 0.8712, 0.3872], ["Si", 0.3669, 0.6243, 0.3874], ["Si", 0.6216, 0.3706, 0.3881], ["Si", 0.8718, 0.1216, 0.3896], ["Si", 0.623, 0.8736, 0.3825], ["Si", 0.8685, 0.6286, 0.3937], ["Si", 0.996, 0.2472, 0.3449], ["Si", 0.2489, 0.9971, 0.3446], ["Si", 0.993, 0.7471, 0.3458], ["Si", 0.2489, 0.4973, 0.3436], ["Si", 0.4971, 0.2501, 0.3441], ["Si", 0.7534, 0.9998, 0.3435], ["Si", 0.4935, 0.7468, 0.3433], ["Si", 0.7499, 0.5009, 0.3467], ["Si", 0.125, 0.125, 0.3012], ["Si", 0.375, 0.375, 0.3012], ["Si", 0.125, 0.625, 0.3012], ["Si", 0.375, 0.875, 0.3012], ["Si", 0.625, 0.125, 0.3012], ["Si", 0.875, 0.375, 0.3012], ["Si", 0.625, 0.625, 0.3012], ["Si", 0.875, 0.875, 0.3012], ["Si", 0.0, 0.0, 0.2582], ["Si", 0.25, 0.25, 0.2582], ["Si", 0.0, 0.5, 0.2582], ["Si", 0.25, 0.75, 0.2582], ["Si", 0.5, 0.0, 0.2582], ["Si", 0.75, 0.25, 0.2582], ["Si", 0.5, 0.5, 0.2582], ["Si", 0.75, 0.75, 0.2582], ["Si", 0.125, 0.375, 0.2151], ["Si", 0.375, 0.125, 0.2151], ["Si", 0.125, 0.875, 0.2151], ["Si", 0.375, 0.625, 0.2151], ["Si", 0.625, 0.375, 0.2151], ["Si", 0.875, 0.125, 0.2151], ["Si", 0.625, 0.875, 0.2151], ["Si", 0.875, 0.625, 0.2151], ["Si", 0.0, 0.25, 0.1721], ["Si", 0.25, 0.0, 0.1721], ["Si", 0.0, 0.75, 0.1721], ["Si", 0.25, 0.5, 0.1721], ["Si", 0.5, 0.25, 0.1721], ["Si", 0.75, 0.0, 0.1721], ["Si", 0.5, 0.75, 0.1721], ["Si", 0.75, 0.5, 0.1721], ["Si", 0.125, 0.125, 0.1291], ["Si", 0.375, 0.375, 0.1291], ["Si", 0.125, 0.625, 0.1291], ["Si", 0.375, 0.875, 0.1291], ["Si", 0.625, 0.125, 0.1291], ["Si", 0.875, 0.375, 0.1291], ["Si", 0.625, 0.625, 0.1291], ["Si", 0.875, 0.875, 0.1291], ["Si", 0.0037, 0.9999, 0.0863], ["Si", 0.2543, 0.2485, 0.0852], ["Si", 0.0047, 0.4972, 0.0857], ["Si", 0.2486, 0.7546, 0.0838], ["Si", 0.5009, 0.9985, 0.084], ["Si", 0.7513, 0.2485, 0.0859], ["Si", 0.4973, 0.5013, 0.0882], ["Si", 0.7536, 0.7457, 0.0878], ["Si", 0.1294, 0.3736, 0.0419], ["Si", 0.3803, 0.1278, 0.0392], ["Si", 0.1275, 0.8851, 0.0391], ["Si", 0.3796, 0.6268, 0.0434], ["Si", 0.6256, 0.3816, 0.0465], ["Si", 0.8895, 0.1335, 0.0436], ["Si", 0.6317, 0.8671, 0.0441], ["Si", 0.8786, 0.6233, 0.0445], ["Si", 0.0253, 0.2461, 0.9897], ["Si", 0.2305, 0.0356, 0.9949], ["Si", 0.9769, 0.7723, 0.001], ["Si", 0.2756, 0.485, 0.0007], ["Si", 0.4861, 0.2848, 0.0], ["Si", 0.7808, 0.9785, 0.0075], ["Si", 0.538, 0.7131, 0.002], ["Si", 0.7444, 0.5071, 0.0002], ["N", 0.2698, 0.7777, 0.4766], ["Nb", 0.5396, 0.8654, 0.5091], ["O", 0.033, 0.8088, 0.7292], ["O", 0.8935, 0.9318, 0.8497], ["O", 0.8036, 0.643, 0.8282], ["O", 0.2605, 0.0866, 0.7503], ["O", 0.1982, 0.5185, 0.7284], ["O", 0.2643, 0.2835, 0.4773], ["O", 0.6501, 0.5496, 0.7614], ["O", 0.7721, 0.2784, 0.4755], ["O", 0.5058, 0.7125, 0.8186], ["O", 0.1486, 0.0739, 0.8452], ["O", 0.2547, 0.8432, 0.7691], ["Nb", 0.0391, 0.5378, 0.9342], ["O", 0.7634, 0.1124, 0.7967], ["Nb", 0.8722, 0.995, 0.6437], ["O", 0.622, 0.9178, 0.8176], ["O", 0.4679, 0.9412, 0.4632], ["Nb", 0.9898, 0.0643, 0.8271], ["O", 0.2917, 0.6833, 0.6623], ["O", 0.3775, 0.3811, 0.986], ["O", 0.4, 0.8807, 0.5475], ["O", 0.9289, 0.2124, 0.8453], ["O", 0.4905, 0.7727, 0.9583], ["Nb", 0.4087, 0.887, 0.9214], ["Nb", 0.4252, 0.8524, 0.7922], ["Nb", 0.4356, 0.5303, 0.5298], ["O", 0.3789, 0.2178, 0.8714], ["O", 0.0292, 0.3844, 0.9594], ["O", 0.5537, 0.2597, 0.9525], ["O", 0.3707, 0.9782, 0.8271], ["Nb", 0.3074, 0.1522, 0.8256], ["Nb", 0.6863, 0.5542, 0.6962], ["O", 0.6219, 0.1432, 0.7285], ["Nb", 0.4855, 0.5698, 0.7814], ["O", 0.3303, 0.7494, 0.8869], ["O", 0.7558, 0.518, 0.6401], ["O", 0.8745, 0.8764, 0.986], ["O", 0.4442, 0.1884, 0.7867], ["Nb", 0.636, 0.2462, 0.6793], ["N", 0.2922, 0.9677, 0.9528], ["Nb", 0.8734, 0.5427, 0.7861], ["O", 0.619, 0.0043, 0.5339], ["Nb", 0.757, 0.2139, 0.9482], ["O", 0.8221, 0.3819, 0.7946], ["O", 0.7535, 0.9667, 0.6017], ["O", 0.6867, 0.8102, 0.4777], ["Nb", 0.2274, 0.2605, 0.5365], ["O", 0.6531, 0.4725, 0.8942], ["Nb", 0.7583, 0.8278, 0.8347], ["N", 0.4941, 0.9461, 0.7456], ["Nb", 0.7525, 0.2547, 0.8282], ["O", 0.4478, 0.2111, 0.6837], ["O", 0.5244, 0.5458, 0.6856], ["Nb", 0.3861, 0.2924, 0.6167], ["O", 0.6171, 0.6162, 0.4393], ["O", 0.5785, 0.3439, 0.6314], ["O", 0.5033, 0.1302, 0.6033], ["O", 0.5154, 0.9919, 0.901], ["Hf", 0.9024, 0.3227, 0.5168], ["O", 0.5792, 0.5167, 0.5671], ["O", 0.7208, 0.3696, 0.705], ["O", 0.724, 0.757, 0.8891], ["Nb", 0.8576, 0.7915, 0.7157], ["Nb", 0.3362, 0.5587, 0.691], ["O", 0.9234, 0.1904, 0.9508], ["Nb", 0.6535, 0.1037, 0.5812], ["O", 0.9251, 0.143, 0.5345], ["O", 0.9907, 0.9598, 0.4765], ["N", 0.3793, 0.3569, 0.5602], ["O", 0.741, 0.153, 0.6453], ["O", 0.1974, 0.9688, 0.6799], ["Nb", 0.262, 0.7775, 0.5329], ["O", 0.1326, 0.5507, 0.8801], ["O", 0.7915, 0.9646, 0.7045], ["O", 0.9731, 0.4311, 0.472], ["O", 0.0253, 0.7011, 0.9576], ["Nb", 0.2153, 0.464, 0.7853], ["O", 0.0255, 0.0302, 0.7699], ["O", 0.4519, 0.4722, 0.474], ["O", 0.715, 0.2261, 0.8893], ["O", 0.9183, 0.5172, 0.8849], ["O", 0.7674, 0.3655, 0.976], ["Hf", 0.6832, 0.9858, 0.7573], ["O", 0.1078, 0.84, 0.5466], ["O", 0.7118, 0.0588, 0.9695], ["O", 0.9915, 0.1199, 0.6729], ["O", 0.0835, 0.3379, 0.5429], ["O", 0.1187, 0.614, 0.4438], ["Nb", 0.2916, 0.5855, 0.8974], ["O", 0.8682, 0.5997, 0.7295], ["Nb", 0.4254, 0.1138, 0.7348], ["O", 0.5034, 0.6868, 0.5184], ["O", 0.3319, 0.4274, 0.6508], ["O", 0.5958, 0.3219, 0.8301], ["O", 0.7078, 0.7242, 0.6906], ["O", 0.7126, 0.2596, 0.5666], ["Nb", 0.7045, 0.433, 0.5917], ["O", 0.4127, 0.4634, 0.8925], ["O", 0.1183, 0.1296, 0.4396], ["O", 0.6289, 0.6009, 0.9855], ["Nb", 0.77, 0.588, 0.9006], ["O", 0.8377, 0.453, 0.5563], ["N", 0.1874, 0.0889, 0.5314], ["Nb", 0.1266, 0.0827, 0.6392], ["O", 0.2163, 0.2994, 0.8031], ["O", 0.3943, 0.4366, 0.7599], ["Hf", 0.5253, 0.3248, 0.8916], ["O", 0.1371, 0.1481, 0.9806], ["O", 0.9164, 0.8368, 0.6571], ["Nb", 0.1472, 0.9343, 0.737], ["O", 0.3108, 0.5607, 0.8201], ["N", 0.2269, 0.5524, 0.9534], ["O", 0.0395, 0.521, 0.7942], ["N", 0.2375, 0.2036, 0.6124], ["N", 0.0163, 0.0061, 0.6027], ["O", 0.287, 0.6004, 0.5464], ["N", 0.8019, 0.8302, 0.7721], ["Nb", 0.0398, 0.0098, 0.5336], ["O", 0.4184, 0.6785, 0.7441], ["O", 0.6187, 0.1198, 0.4418], ["O", 0.8346, 0.5676, 0.9554]]}, "definitions": "The barrier for holes is the channel's valence edge less the insulator's, and that for electrons is the insulator's conduction edge less the channel's. By our own rule, the glass's valence edge passes over one filled level for every 20 anions, which in oxides usually puts it 0.2 to 0.7 eV under the highest, and with nitrogen can put it further. Its conduction edge passes over up to as many empty levels that are spread over fewer than ten atoms.", "notes_on_the_results": {"why_null": "Most of this design's stacks have no gap, so charge can cross their interfaces and pin the line-up. The mean barriers are left null, as are those of each stack with no gap."}, "run_times": ["r²SCAN and HSE06 on the channel's crystal in our DFT code (8 atoms): 26 s on 16 vCPUs (Intel Xeon).", "melt, quench and vibrations of the glass with PET-MAD, 6 runs (100 atoms): 1,738 to 2,160 s each on 4 vCPUs (AMD EPYC).", "r²SCAN relaxation of the glass in our DFT code, 6 runs (100 atoms): 207 to 495 s each on 16 vCPUs (AMD EPYC, Intel Xeon).", "levels of the glass in our DFT code, once with HSE06 and twice with dielectric-dependent PBE0, 6 runs (100 atoms): 319 to 639 s each on 16 vCPUs (AMD EPYC, Intel Xeon).", "melt and quench of the insulator on the channel with PET-MAD, 10 runs (210 atoms): 904 to 1,670 s each on 16 vCPUs (AMD EPYC).", "r²SCAN relaxation of the stack in our DFT code, 10 runs (210 atoms): 156 to 419 s each on 16 vCPUs (AMD EPYC, Intel Xeon)."]}